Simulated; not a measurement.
{"formula": "LiPbGaF6", "space_group": "P312", "property": "orbital make-up of the electronic states", "method": {"name": "r²SCAN, with Löwdin's projections of the states", "program": "our DFT code", "known_error": "In our tests on 61 crystals, our DFT code and VASP agreed within 0.05 eV on a centre and 1 point on a share nine times in ten, but another choice of orbitals often changes a share by 10 to 60% of itself, and typically moves a centre by 0.1 eV, or by 0.3 for an early metal's d and 0.7 for a metal's p."}, "notes": ["Our DFT code projects the states on free atoms' orbitals, made orthogonal by Löwdin's method, and our own script averages over energy, so counts and shares are approximate.", "A shell's centre is the mean energy of the middle 80% of its filled states, over all its element's atoms, and its marks are the means around their 10% and 90% points. Its count includes its share of the bonds, so a formally empty shell has one too.", "What a shell has below the lowest energy that is counted, as in the 2s bands of N, O and F, is left out, so its count can be short.", "Energies are from the valence-band top, and states are counted down to −12 eV, or −17 for Pb 6s and Ga 4s. A shell may have gaps between its marks, so its centre is a mean and needn't be a level. Weight in a distant band can pull a mark far out, and the centre too.", "The shares of the highest filled and the lowest empty state are means over any states that are degenerate with them. Those within 0.3 eV can differ, since a flatter band nearby can outweigh that state.", "The rest of the states lies in shells that aren't named, such as most elements' outer s, or in no orbital, as between the atoms. Most metals' empty p shells aren't projected on, so their neighbours' counts and shares take in part of that weight.", "These states are calculated without spin–orbit coupling, which would split Pb 6p.", "The remaining notes are on the crystal's structure and ground state.", "Without spin–orbit coupling, the gap in r²SCAN of a halide of Tl or Pb is typically about 10% too narrow.", "With spin–orbit coupling a gap in r²SCAN is usually too narrow, so it needn't be nearer the real one than the gap without."], "structure": {"cell": {"a": 5.169, "c": 5.252}, "sites": [["Li", "1a", 0, 0, 0], ["Pb", "1d", "1/3", "2/3", 0.5], ["Ga", "1e", "2/3", "1/3", 0], ["F", "6l", 0.3507, 0.0481, 0.7949]], "relaxed_in": "r²SCAN", "starting_structure": "a calculated one from the Alexandria database"}, "values": {"filled_shells": {"Pb 6s": {"electrons_per_atom": 1.9, "centre_eV": -4.14, "lower_mark_eV": -6.6, "upper_mark_eV": -0.3}, "Pb 6p": {"electrons_per_atom": 0.6, "centre_eV": -3.39, "lower_mark_eV": -4.7, "upper_mark_eV": -2.4}, "Ga 4s": {"electrons_per_atom": 0.4, "centre_eV": -6.0, "lower_mark_eV": -6.7, "upper_mark_eV": -5.1}, "Ga 4p": {"electrons_per_atom": 0.6, "centre_eV": -4.09, "lower_mark_eV": -4.7, "upper_mark_eV": -2.8}, "F 2p": {"electrons_per_atom": 5.6, "centre_eV": -2.74, "lower_mark_eV": -4.7, "upper_mark_eV": -1.7}}, "shares_within_0.3_eV_of_the_valence_band_top_percent": {"F 2p": 64, "Pb 6s": 33, "Ga 4p": 1, "the rest": 2}, "shares_within_0.3_eV_of_the_conduction_band_bottom_percent": {"Pb 6p": 67, "Ga 4s": 9, "F 2p": 9, "Ga 4p": 1, "the rest": 14}, "shares_of_the_highest_filled_state_percent": {"F 2p": 65, "Pb 6s": 34, "the rest": 1}, "shares_of_the_lowest_empty_state_percent": {"Pb 6p": 56, "Ga 4s": 13, "F 2p": 8, "the rest": 23}}, "ground_state": {"method": "r²SCAN", "program": "our DFT code", "energy_above_hull_meV_per_atom": 0, "magnetic_order": "none"}, "run_times": {"this_property": ["Our DFT code, r²SCAN single point with density of states (9 atoms, 180 k-points, 1,859-point k-mesh for the density of states): 13 s on 16 vCPUs (Intel Xeon)."]}}